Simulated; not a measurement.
{"formula": "ZrFe4Ir", "space_group": "F-43m", "property": "relaxed structure and formation energy", "method": {"name": "r²SCAN", "program": "dft", "known_error": "On magnetic metals in our tests, it missed measured formation enthalpies by 0.08 eV per atom and volumes by 2% on average. Its competing phases and elements may have used any of our builds. Put on one zero, their energies agreed within 0.13 meV per atom in nine of ten, but about one magnetic run in fifty ended in another state."}, "notes": ["A learned potential took the relaxation's first steps, and DFT finished it. No distortion of lower symmetry was looked for, except any that an order of spins or orbitals brings, so the crystal may be unstable against one.", "The values with spin–orbit coupling rest on a further run, with no atom moved and the spins started along c. All the others leave it out.", "The hull is built from a list of measured and predicted phases of these elements, in the same method. Most of those were relaxed by a learned potential and then loosely by DFT, which in a few left the potential's cell as it was.", "In our tests the cohesive energies of 22 transition metals missed by 0.4 eV per atom on average, and a compound carries its elements' errors in proportion.", "The states at the Fermi level are averaged over about 0.1 eV.", "The formation energy is relative to ω-Zr (lower in r²SCAN than its usual form), ferromagnetic bcc Fe and fcc Ir.", "Our list of phases has no other structure of this formula, so none was compared.", "r²SCAN puts the magnetic metals Cr, Fe and Co too low in energy beside many of their compounds, so one that has been made can seem unstable, most of all where that element is among its competing phases. In our tests, the formation energies of CoSb, Co₂P, Zr₂Co, HfCo₂, FeGe, FeSi and Cr₃Si lay about 0.1 to 0.2 eV per atom above measured ones, but those of Pt's alloys with Cr or Fe (CrPt₃, FePt, FePt₃ and Fe₃Pt) lay about as far below.", "The magnetic orders were compared without spin–orbit coupling, which is strong on Ir, and can change which is lowest.", "r²SCAN can give a metal moments that are too large, or that the real one lacks, and can choose the wrong order."], "structure": {"cell": {"a": 6.899}, "sites": [["Zr", "4a", 0, 0, 0], ["Fe", "16e", 0.6245, 0.6245, 0.6245], ["Ir", "4c", 0.25, 0.25, 0.25]], "relaxed_in": "r²SCAN", "before_relaxation": {"source": "a calculated one from the Alexandria database", "space_group": "F-43m", "cell": {"a": 6.86}, "sites": [["Zr", "4a", 0, 0, 0], ["Fe", "16e", 0.6247, 0.6247, 0.6247], ["Ir", "4c", 0.25, 0.25, 0.25]]}}, "values": {"formation_energy_eV_per_atom": -0.231, "energy_above_hull_meV_per_atom": 93, "cohesive_energy_eV_per_atom": 5.48, "band_gap_eV": 0.0, "states_at_fermi_level_per_eV_per_atom": 0.77, "unenhanced_sommerfeld_coefficient_mJ_per_K2_per_mol_of_atoms": 1.81, "density_g_per_cm3": 10.25, "volume_Å3_per_atom": 13.68, "magnetic_order": "ferromagnetic", "kind_of_order_is_decided_in_this_method": true, "net_moment_μB_per_formula_unit": 10.64, "formation_energy_with_spin_orbit_eV_per_atom": -0.234, "band_gap_with_spin_orbit_eV": 0.0, "states_at_fermi_level_with_spin_orbit_per_eV_per_atom": 0.74, "dimensions_of_bonding": 3, "is_polar": false, "nearest_neighbours_Å": {"Fe–Fe": 2.43, "Fe–Ir": 2.86, "Zr–Fe": 2.86}, "neighbours": {"Zr": "12 Fe at 2.86 Å and 4 Ir at 2.99 Å", "Fe": "6 Fe (3 at 2.43 and 3 at 2.45 Å), 3 Ir at 2.86 Å and 3 Zr at 2.86 Å [icosahedron]", "Ir": "12 Fe at 2.86 Å and 4 Zr at 2.99 Å"}, "lowest_mixture_of_other_formulas": [{"formula": "Fe", "share_of_atoms": 0.667}, {"formula": "ZrIr", "space_group": "Cmcm", "share_of_atoms": 0.333, "formation_energy_eV_per_atom": -0.972, "structure_is_from": "the Materials Project"}], "energy_above_that_mixture_meV_per_atom": 93}, "run_times": {"relaxation_and_ground_state": ["The learned potential PET-OMat, first guess at the structure, which DFT may not use (6 atoms): 10 s on 4 vCPUs (AMD EPYC).", "r²SCAN single point (6 atoms, 5×5×5 k-mesh, spin-polarised): 9 s on 4 vCPUs (AMD EPYC).", "r²SCAN relaxation (6 atoms, 8×8×8 k-mesh, spin-polarised, 5 steps): 15 s on 4 vCPUs (AMD EPYC).", "r²SCAN relaxation, 2 runs (12 atoms, 256 k-points, spin-polarised): 16 s (5 steps) and 33 s (8 steps) on 16 vCPUs (AMD EPYC).", "r²SCAN single point, 12 runs: from 6 s (6 atoms, 7×7×7 k-mesh, light settings) to 37 s (12 atoms, 216 k-points, spin-polarised, light settings) on 4 vCPUs (AMD EPYC), summing to 3.3 min.", "r²SCAN single point (12 atoms, 500 k-points, spin-polarised): 21 s on 16 vCPUs (AMD EPYC).", "r²SCAN single point with band energies (6 atoms, 10×10×10 k-mesh, bands at 108 k-points, spin-polarised): 21 s on 4 vCPUs (AMD EPYC).", "r²SCAN single point with density of states (6 atoms, 6×6×6 k-mesh, 12×12×12 k-mesh for the density of states, spin-polarised): 17 s on 4 vCPUs (AMD EPYC).", "r²SCAN+SOC single point with density of states (6 atoms, 6×6×6 k-mesh, 12×12×12 k-mesh for the density of states): 20 s on 16 vCPUs (AMD EPYC).", "Together these used 42 vCPU-minutes."]}}